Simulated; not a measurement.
{"formula": "CaLa2RuO6", "space_group": "P2_1/c", "property": "electric field gradients and quadrupole couplings", "method": {"name": "r²SCAN", "program": "dft", "known_error": "In our tests on 74 crystals, none a known magnet or with a U, 83 quadrupole couplings lay typically 10% from the measured ones, but small ones can be far off, and in four salts with nearly degenerate d orbitals Fe's Mössbauer splittings were mostly 1.6 to 3 times too large."}, "notes": ["The gradients are for atoms at rest. Vzz is the tensor's principal value of largest size. A coupling is the size of eQVzz/h, for the isotope's tabulated quadrupole moment Q (Stone, IAEA, INDC(NDS)-0833, 2021). A site's number counts its element's sites in the structure's order.", "The gradients are those of the magnetic state, whose order, uneven filling of the orbitals or slight distortion can give a site a gradient or an asymmetry that the structure's symmetry forbids. Where it makes a site's atoms differ, the largest is given. An NQR line leaves out the hyperfine field of that order, which would split it.", "The remaining notes are on the crystal's structure and ground state.", "r²SCAN can choose the wrong magnetic order, or give one to a crystal that really has none."], "caution": "Some of these results are doubtful; see the notes after them.", "structure": {"cell": {"a": 5.694, "b": 5.899, "c": 9.863, "beta": 124.31}, "sites": [["Ca", "2a", 0, 0, 0], ["La", "4e", 0.2669, 0.0605, 0.7516], ["Ru", "2d", 0.5, 0, 0.5], ["O", "4e", 0.1579, 0.0364, 0.2677], ["O", "4e", 0.2638, 0.6811, 0.0503], ["O", "4e", 0.3821, 0.2137, 0.0628]], "relaxed_in": "r²SCAN", "starting_structure": "a calculated one from the Alexandria database"}, "values": {"sites": {"Ca": {"Vzz_1e21_V_per_m2": 0.48, "asymmetry": 0.81, "isotope": "43Ca", "quadrupole_coupling_size_MHz": 0.473, "highest_NQR_line_MHz": 0.094}, "La": {"Vzz_1e21_V_per_m2": -12.6, "asymmetry": 0.25, "Vzz_axis": "at 68° to its shortest bond (to O)", "isotope": "139La", "quadrupole_coupling_size_MHz": 62.8, "highest_NQR_line_MHz": 13.4}, "Ru": {"Vzz_1e21_V_per_m2": 16.6, "asymmetry": 0.93, "isotope": "101Ru", "quadrupole_coupling_size_MHz": 184, "highest_NQR_line_MHz": 49.2}, "O1": {"Vzz_1e21_V_per_m2": 5.72, "asymmetry": 0.36, "isotope": "17O", "quadrupole_coupling_size_MHz": 3.54, "highest_NQR_line_MHz": 1.04}, "O2": {"Vzz_1e21_V_per_m2": 4.78, "asymmetry": 0.56, "isotope": "17O", "quadrupole_coupling_size_MHz": 2.96, "highest_NQR_line_MHz": 0.841}, "O3": {"Vzz_1e21_V_per_m2": 5.76, "asymmetry": 0.49, "isotope": "17O", "quadrupole_coupling_size_MHz": 3.56, "highest_NQR_line_MHz": 1.02}}}, "ground_state": {"method": "r²SCAN", "program": "dft", "energy_above_hull_meV_per_atom": 8, "magnetic_order": "ferromagnetic"}, "notes_on_the_results": {"notes": ["Where the asymmetry is near 1, Vzz's sign and axis say little.", "The remaining notes are on the crystal's structure and ground state.", "Without a U, the gap in r²SCAN of a compound with moments on an open d shell can be several times too narrow.", "The ground state leaves out spin–orbit coupling, which is strong on Ru, and can change or remove the moments, and with them the order and any gap."]}, "run_times": {"this_property": ["r²SCAN single point with electric field gradients (20 atoms, 160 k-points, spin-polarised): 45 s on 16 vCPUs (AMD EPYC)."]}}